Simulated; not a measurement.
{"formula": "LaPdAg2", "space_group": "Cmcm", "property": "phonon-limited electrical resistivity", "method": {"name": "Harmonic phonons and their coupling to the electrons by linear response in r²SCAN, without spin–orbit coupling, and then the Boltzmann equation, whose result our own script scales to the converged plasma energy", "program": "dft", "known_error": "In our tests it gave 0.35 to 1.6 times the measured resistivities of 37 compounds, and typically 0.85 times."}, "notes": ["The mesh of phonons stands for a supercell 13 Å wide. The electrons' smearing of 0.4 eV, with which the phonons were calculated, can hide a weak charge-density wave. For the sums over the Fermi surface, the phonons and their coupling were interpolated onto a much denser mesh.", "The resistivity that is given without an axis is the inverse of the conductivity's mean over directions, the mean free path is a mean too, and the plasma energy a root mean square.", "In our tests on 20 superconductors, λ in r²SCAN was typically 1.5 times the value inferred from experiment."], "caution": "Some of these results are doubtful; see the notes after them.", "values": {"resistivity_300K_microohm_cm": 26, "resistivity_by_axis_300K_microohm_cm": {"a": 22, "b": 61, "c": 19}, "resistivity_rise_300K_percent_per_K": 0.34, "resistivity_77K_microohm_cm": 5.6, "resistivity_of_8nm_wire_along_best_of_three_axes_300K_microohm_cm": 32, "current_weighted_mean_free_path_300K_nm": 8.2, "drude_lifetime_300K_fs": 14, "electronic_thermal_conductivity_by_wiedemann_franz_300K_W_per_m_K": 29, "plasma_energy_eV": 3.7, "plasma_energy_by_axis_eV": {"a": 4.1, "b": 2.4, "c": 4.2}, "root_mean_square_fermi_speed_1e6_m_per_s": 0.53, "states_of_both_spins_at_fermi_level_per_eV_per_atom": 0.39, "electron_phonon_coupling_lambda": 0.29, "transport_electron_phonon_coupling": 0.29, "phonon_energy_below_which_half_of_the_transport_coupling_lies_meV": 9.0, "phonon_energy_below_which_half_of_the_resistivity_at_77K_lies_meV": 8.2}, "structure": {"cell": {"a": 4.466, "b": 10.046, "c": 7.696}, "sites": [["La", "4c", 0, 0.0753, 0.25], ["Pd", "4c", 0, 0.7877, 0.25], ["Ag", "8f", 0, 0.3646, 0.0557]], "relaxed_in": "r²SCAN", "starting_structure": "a calculated one from the Open Quantum Materials Database"}, "ground_state": {"method": "r²SCAN", "program": "dft", "energy_above_hull_meV_per_atom": 8, "magnetic_order": "none"}, "notes_on_the_results": {"notes": ["In μΩ cm, the resistivity is 1207 times the transport coupling, λ_tr, over the square of the plasma energy in eV, times 0.99 for how fully 300 K excites the phonons, and times 0.99 for the rest: the current favours the states that scatter least, and the bands change within kT of the Fermi level. The rise with temperature and the value at 77 K are by Ziman's formula, which at 77 K lay 10 to 80% above the full Boltzmann equation in our tests.", "The wire is a square one along c, the best of three directions at right angles, whose walls scatter every electron diffusely. Wires in other directions may differ: in our two tests on cubic metals, they gave up to 7% more in NiAl, and about twice as much in ReO₃.", "The mean free path isn't scaled to the converged plasma energy, and its convergence with the mesh for the Fermi surface wasn't checked. With an eighth of the points on the mesh for the Fermi surface, the resistivity comes out within 1%, and the wire's differs by under 1%. The full mesh's density of states is within 3% of the converged one. The phonons' own mesh wasn't refined. At q = (0, 0, 0.5), q = (0, 1, 0.5) and q = (0.5, 0.5, 0) in the reciprocal axes of the cell that is given, where a distortion would double the primitive cell, the phonons are merely interpolated, so an instability there could be missed."]}, "run_times": {"this_property": ["r²SCAN single point, 2 runs (8 atoms): 6 s (75 k-points) and 30 s (540 k-points) on 4 vCPUs (Intel Xeon).", "r²SCAN relaxation (8 atoms, 240 k-points, 4 steps): 12 s on 16 vCPUs (Intel Xeon).", "r²SCAN DFPT electron–phonon coupling with its ground state, Boltzmann resistivity and Eliashberg equations (8 atoms, 324 k-points, 12-point q-mesh, 6,144-point fine k- and q-mesh): 70 min on 60 vCPUs (Intel Xeon).", "Together these used 70 vCPU-hours."]}}